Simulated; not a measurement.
{"material": "amorphous Sb₂₄Ge₁₀Se₆₆", "nominal_atomic_percent": {"Ge": 10.0, "Sb": 24.0, "Se": 66.0}, "how_its_cells_were_made": "A learned potential (a NEP) cooled 6 melts of about 100 atoms (starting temperature 1200 K) at 0.7 K/ps, under 0.3 GPa, and another, PET-MAD, annealed them. VASP, in r²SCAN+rVV10 without spin, then relaxed each glass's atoms and volume at 0 K. The melts were cooled under a load, which was chosen to bring six trial glasses near their measured densities. So fast a quench leaves more disorder than a real glass has, and the composition may really crystallise or unmix.", "cell": "Number 6 of 6. One cell's values scatter about the glass's.", "atoms_in_the_cell": {"Ge": 10, "Sb": 24, "Se": 66}, "structure": {"method": "A learned potential's quench, last relaxed in r²SCAN+rVV10 by our DFT code.", "cubic_cell_side_angstrom": 14.624, "positions_angstrom": {"Ge": [[8.77, 10.56, 8.71], [12.2, 2.56, 9.8], [12.26, 0.88, 13.08], [3.42, 13.29, 4.28], [11.96, 8.19, 4.35], [6.9, 5.02, 3.42], [8.07, 11.47, 1.48], [13.46, 1.44, 7.19], [7.32, 7.03, 12.55], [2.11, 5.81, 7.63]], "Sb": [[4.5, 8.56, 1.53], [13.57, 1.5, 3.39], [9.44, 10.34, 4.4], [5.79, 1.12, 2.99], [8.58, 4.0, 11.86], [14.48, 8.12, 14.27], [14.6, 5.62, 4.41], [13.41, 9.1, 11.01], [13.6, 12.32, 13.95], [4.3, 4.07, 9.59], [8.59, 0.91, 0.27], [7.17, 6.74, 8.52], [7.02, 10.94, 12.43], [8.93, 13.72, 9.26], [1.51, 10.95, 6.35], [13.6, 7.84, 7.48], [4.81, 0.54, 11.51], [3.33, 8.9, 12.55], [1.66, 12.24, 10.95], [4.11, 13.38, 7.77], [3.44, 4.19, 3.74], [13.62, 4.29, 12.96], [1.8, 11.77, 1.66], [9.73, 3.05, 3.95]], "Se": [[13.0, 13.84, 6.52], [10.23, 12.61, 11.27], [2.45, 9.53, 2.82], [6.35, 2.11, 0.64], [6.75, 10.3, 2.95], [11.79, 8.1, 9.36], [8.66, 8.63, 7.43], [8.67, 9.72, 14.3], [9.32, 0.73, 2.79], [1.48, 13.14, 7.8], [6.17, 4.99, 12.56], [11.75, 0.01, 4.68], [7.3, 6.94, 4.79], [9.4, 6.49, 11.62], [0.3, 2.22, 5.5], [10.89, 1.04, 11.12], [11.83, 6.55, 6.09], [14.13, 11.12, 9.72], [2.87, 3.57, 7.47], [7.5, 7.75, 0.22], [2.44, 3.6, 11.41], [3.58, 0.98, 9.35], [3.68, 6.61, 9.24], [13.91, 7.76, 3.11], [14.56, 5.68, 8.56], [10.2, 12.05, 7.63], [9.96, 8.14, 3.12], [11.99, 4.65, 10.84], [7.25, 13.21, 0.11], [5.62, 6.62, 6.44], [4.01, 0.44, 5.76], [5.04, 5.35, 1.98], [6.93, 12.02, 9.21], [2.0, 7.04, 5.6], [3.79, 2.47, 12.95], [0.63, 14.34, 14.5], [9.53, 10.36, 11.05], [12.98, 6.02, 0.1], [1.37, 10.67, 13.06], [6.26, 8.72, 11.23], [4.28, 12.88, 12.35], [10.14, 11.93, 2.44], [12.26, 9.4, 13.2], [4.47, 13.18, 2.24], [2.4, 9.36, 8.27], [11.35, 2.51, 7.58], [6.45, 3.18, 4.78], [11.48, 13.84, 14.54], [2.9, 7.15, 14.4], [8.88, 4.69, 2.15], [12.15, 3.67, 3.14], [4.75, 10.43, 14.25], [8.12, 3.39, 9.32], [1.35, 4.87, 2.34], [7.27, 0.93, 11.49], [9.08, 5.09, 7.98], [3.99, 11.34, 5.64], [3.52, 10.78, 9.76], [14.54, 0.51, 12.39], [0.49, 7.32, 11.77], [14.41, 1.79, 9.34], [1.09, 13.05, 3.86], [12.04, 10.33, 5.27], [3.34, 1.89, 2.6], [12.06, 2.8, 14.4], [13.77, 11.08, 1.55]]}}, "density": {"method": "The volume that VASP's r²SCAN+rVV10 gave after the learned potential's quench.", "known_error": "It was about 4% under the measured density in 32 chalcogenide glasses and films.", "g_per_cm3": 4.7}, "thermal_conductivity": {"method": "Calculated by the harmonic theory of Allen and Feldman, in r²SCAN+rVV10 without spin, by our plane-wave PAW DFT code. That relaxed the cell's atoms again at its volume, to 0.003 eV/Å, and found its force constants by perturbation theory, at 300 eV and Γ. They were interpolated to 4×4×4 wavevectors, with the long-ranged forces of the Born charges. A mode's diffusivity sums its couplings to the others by the heat flux, and we gave that sum's delta function a Gaussian's standard deviation of 0.36 meV, which is four spacings of the lower half of the modes. The modes have Bose–Einstein statistics, and the structure is frozen at every temperature. Anharmonicity, the long free paths of sound waves, any electrons' heat and a film's interfaces are left out.", "known_error": "It usually reads low, and it failed its check on changes. For about 35 chalcogenide glasses and films at room temperature, it gave a median of about 0.75 of the measured value, and 0.6 to 1.15 for eight in ten. Most bulk selenides read about 0.7, as did Ge₂Sb₂Te₅, the best-measured film, while one laboratory's films and two Te-rich glasses mostly read high. It followed the changes among bulk Ge–Ga–Se glasses, but among like tellurides it did worse than assuming none. Other temperatures are unchecked, and many such glasses soften or crystallise below 600 K.", "at_300_k_w_per_m_k": 0.14, "along_x_y_and_z_at_300_k_w_per_m_k": [0.135, 0.159, 0.127], "by_temperature_w_per_m_k": {"100 K": 0.127, "150 K": 0.135, "200 K": 0.138, "250 K": 0.139, "300 K": 0.14, "400 K": 0.141, "500 K": 0.142, "600 K": 0.142}}, "dielectric_response": {"method": "Perturbation theory in r²SCAN+rVV10 by our DFT code, on one shifted k-point, with the ions' part from the harmonic modes at Γ. One soft mode can dominate that part in a cell.", "known_error": "These weren't checked against measurements, and defect levels in a quenched cell's gap can inflate them. In 99 chalcogenide cells the electronic constant was a median 6% above that of a method in VASP, and the static one 9%.", "electronic_dielectric_constant": 8.34, "static_dielectric_constant": 17.5, "mean_born_charges_e": {"Ge": 2.44, "Sb": 3.05, "Se": -1.48}}, "run_times": ["r²SCAN+rVV10 relaxation, perturbation theory with a field and Allen–Feldman sums in our DFT code (100 atoms): 1,146 s on 16 vCPUs (AMD EPYC)."]}